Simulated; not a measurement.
{"formula": "La4RhAg3", "space_group": "P4/mmm", "property": "orbital make-up of the electronic states", "method": {"name": "r²SCAN, with Löwdin's projections of the states", "program": "our DFT code", "known_error": "In our tests on 61 crystals, our DFT code and VASP agreed within 0.05 eV on a centre and 1 point on a share nine times in ten, but another choice of orbitals often changes a share by 10 to 60% of itself, and typically moves a centre by 0.1 eV, or by 0.3 for an early metal's d and 0.7 for a metal's p."}, "notes": ["Our DFT code projects the states on free atoms' orbitals, made orthogonal by Löwdin's method, and our own script averages over energy, so counts and shares are approximate.", "A shell's centre is the mean energy of the middle 80% of its filled states, over all its element's atoms, and its marks are the means around their 10% and 90% points. Its count includes its share of the bonds, so a formally empty shell has one too.", "Energies are from the Fermi level, and states are counted down to −12 eV, or −17 for La 5d. A shell may have gaps between its marks, so its centre is a mean and needn't be a level. Weight in a distant band can pull a mark far out, and the centre too.", "Densities of states are of both spins, and are converged to about 5%, except beside narrow peaks and in dips. Those at the Fermi level are averaged over about 0.1 eV, so beside a steep edge they take in its tail.", "The rest of the states lies in shells that aren't named, such as most elements' outer s, or in no orbital, as between the atoms. Most metals' empty p shells aren't projected on, so their neighbours' counts and shares take in part of that weight.", "The d shell of La is wide enough to take in part of the neighbours' states, so its weight in the filled states and at the Fermi level can be too high.", "The f shell of La is empty in the free atom, so its count is mixed in from other states, and its weight in the filled states and at the Fermi level depends much on the projection."], "values": {"filled_shells": {"La 5d": {"electrons_per_atom": 2.2, "centre_eV": -1.89, "lower_mark_eV": -4.6, "upper_mark_eV": -0.2}, "La 4f": {"electrons_per_atom": 0.2, "centre_eV": -1.63, "lower_mark_eV": -4.6, "upper_mark_eV": -0.1}, "Rh 4d": {"electrons_per_atom": 8.4, "centre_eV": -2.28, "lower_mark_eV": -3.1, "upper_mark_eV": -1.4}, "Ag 4d": {"electrons_per_atom": 9.7, "centre_eV": -5.1, "lower_mark_eV": -5.4, "upper_mark_eV": -4.8}}, "states_at_the_fermi_level_per_eV_per_atom": 0.86, "mean_states_per_eV_per_atom_in_ranges_from_the_fermi_level": {"−1.5 to 0 eV": 0.54, "−0.3 to 0 eV": 0.82, "0 to 0.3 eV": 0.96, "0 to 1.5 eV": 1.19}, "shares_at_the_fermi_level_percent": {"La 5d": 66, "La 4f": 7, "Rh 4d": 5, "Ag 4d": 3, "the rest": 19}, "states_at_the_fermi_level_per_eV_per_atom_of_its_element": {"La 5d": 1.13, "La 4f": 0.12, "Rh 4d": 0.34, "Ag 4d": 0.078}}, "structure": {"cell": {"a": 3.718, "c": 15.286}, "sites": [["La", "2g", 0, 0, 0.109], ["La", "2g", 0, 0, 0.3704], ["Rh", "1c", 0.5, 0.5, 0], ["Ag", "1d", 0.5, 0.5, 0.5], ["Ag", "2h", 0.5, 0.5, 0.2437]], "relaxed_in": "r²SCAN", "starting_structure": "a calculated one from the Alexandria database"}, "ground_state": {"method": "r²SCAN", "program": "our DFT code", "energy_above_hull_meV_per_atom": 46, "magnetic_order": "none"}, "notes_on_the_results": {"notes": ["Within 1.5 eV of the Fermi level the density of states, per eV and atom and averaged over about 0.1 eV, is highest (1.96) at the upper end of that range. Within 1.5 eV of the Fermi level it is lowest (0.22) at −1.35 eV."]}, "run_times": {"this_property": ["Our DFT code, r²SCAN single point with density of states (8 atoms, 300 k-points, 1,620-point k-mesh for the density of states): 20 s on 16 vCPUs (AMD EPYC)."]}}